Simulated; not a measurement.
{"formula": "ScMg3Rh4", "space_group": "R-3m", "property": "plasma frequency and Fermi velocity", "method": {"name": "r²SCAN", "program": "The DFT code and BoltzTraP2 26.3.1", "known_error": "In our tests on 28 metals, its plasma frequencies missed the measured ones by 13% in the median and were mostly too high, most of all in the magnets Fe and FeSn, at 1.7 and 2.6 times the measured."}, "notes": ["BoltzTraP2 interpolated the bands from 512 irreducible k-points. The sums over the Fermi surface are at 300 K, without spin–orbit coupling. The plasma frequency is Drude's, unscreened. All electrons are taken to have one mean free path λ, which isn't calculated. Correlations that make electrons heavier are left out."], "structure": {"cell": {"a": 4.412, "c": 21.581}, "sites": [["Sc", "3a", 0, 0, 0], ["Mg", "3b", 0, 0, 0.5], ["Mg", "6c", 0, 0, 0.248], ["Rh", "6c", 0, 0, 0.1247], ["Rh", "6c", 0, 0, 0.3752]], "relaxed_in": "r²SCAN", "starting_structure": "a calculated one from the Alexandria database"}, "values": {"plasma_frequency_eV": 5.92, "rms_fermi_velocity_1e5_m_per_s": 6.97, "resistivity_times_mean_free_path_1e-16_ohm_m2": 10.0, "lowest_plasma_frequency_eV": 5.67, "highest_plasma_frequency_eV": 6.04, "resistivity_times_mean_free_path_along_best_axis_1e-16_ohm_m2": 9.66, "resistivity_times_mean_free_path_along_worst_axis_1e-16_ohm_m2": 10.7}, "ground_state": {"method": "r²SCAN", "program": "dft", "energy_above_hull_meV_per_atom": 0, "magnetic_order": "none"}, "notes_on_the_results": {"notes": ["The plasma frequency is 6.04 eV in the ab plane and 5.67 along c, with a root mean square of 5.92. On their own k-mesh, these sums have 0.42 states per eV and atom at the Fermi level.", "The resistivity times λ is 9.66 × 10⁻¹⁶ Ω m² in the ab plane and 10.7 along c, with a harmonic mean of 10.0."]}, "run_times": {"this_property": ["r²SCAN single point with band energies, 2 runs (8 atoms, 392 k-points): 12 s (bands at 88 k-points) and 18 s (bands at 169 k-points) on 4 vCPUs (AMD EPYC).", "r²SCAN single point with band energies, 3 runs (8 atoms, 392 k-points): from 5 s to 15 s (both of those: bands at 320 k-points) on 16 vCPUs (AMD EPYC), summing to 32 s.", "BoltzTraP2, band interpolation and Boltzmann transport, 3 runs (8 atoms, 4 bands): from 8 s (88 irreducible k-points) to 10 s (512 irreducible k-points) on 4 vCPUs (AMD EPYC), summing to 26 s.", "Together these used 12 vCPU-minutes."]}}